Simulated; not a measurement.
{"formula": "YAsO3", "space_group": "P2_1/m", "property": "effective masses", "method": {"name": "r²SCAN without spin–orbit coupling or phonons, as the bare bands' conductivity masses, averaged over each edge's carriers at 300 K", "program": "The DFT code and BoltzTraP2 26.3.1", "known_error": "In our tests against HSE06 with spin–orbit coupling, r²SCAN's mean masses were 8% off for the electrons of 12 semiconductors and 13% off for the holes of nine, which were mostly too light."}, "notes": ["A carrier's mass is the harmonic mean over directions.", "The distance to the next band is the least at one k-point, among the states within 0.1 eV of the edge.", "Coordinates of k are in the reciprocal axes of the conventional cell.", "The remaining notes are on the crystal's structure and ground state.", "The gap in r²SCAN is typically 20 to 30% too narrow, by our tests."], "caution": "The crystal's structure or ground state is in some doubt; see the notes after the results.", "structure": {"cell": {"a": 4.275, "b": 5.182, "c": 5.86, "beta": 104.65}, "sites": [["Y", "2e", 0.1555, 0.25, 0.3032], ["As", "2e", 0.4148, 0.25, 0.861], ["O", "2e", 0.8343, 0.25, 0.8896], ["O", "4f", 0.2989, 0.5003, 0.652]], "relaxed_in": "r²SCAN", "starting_structure": "a guess, made by putting other elements into another crystal's structure, and relaxing or resizing it with learned potentials"}, "values": {"electron_mass_mₑ": 0.76, "electron_masses_by_direction_mₑ": {"at 21° from [101]": 0.59, "along b": 0.7, "at 3° from [10−1]": 1.3}, "electron_density_of_states_mass_mₑ": 1.2, "effective_density_of_conduction_states_at_300_K_per_cm3": 3.4e+19, "conduction_bottom_at": "near k = (0.5, 0.24, −0.5)", "distance_to_the_next_conduction_band_eV": 1.04, "hole_mass_mₑ": 1.3, "hole_masses_by_direction_mₑ": {"along a": 0.56, "normal to the ab plane": 2.9, "along b": 7.0}, "hole_density_of_states_mass_mₑ": 3.6, "effective_density_of_valence_states_at_300_K_per_cm3": 1.7e+20, "valence_top_at": "near k = (0.5, 0.26, 0)", "distance_to_the_next_valence_band_eV": 0.0}, "ground_state": {"method": "r²SCAN", "program": "dft", "energy_above_hull_meV_per_atom": 88, "magnetic_order": "none"}, "notes_on_the_results": {"notes": ["The remaining notes are on the crystal's structure and ground state.", "Another structure of this formula, one from Alexandria in space group R3m, lies 10 meV per atom below the crystal."]}, "run_times": {"this_property": ["r²SCAN single point with band energies, 2 runs (10 atoms, 72 k-points): 3 s (bands at 1 k-point) and 6 s (bands at 124 k-points) on 4 vCPUs (AMD EPYC).", "r²SCAN single point with band energies, 4 runs (10 atoms, 72 k-points): from 6 s (bands at 273 k-points) to 9 s (bands at 320 k-points) on 16 vCPUs (Intel Xeon), summing to 27 s.", "BoltzTraP2, band interpolation and Boltzmann transport (10 atoms, 3 bands, 616 irreducible k-points): 7 s on 4 vCPUs (AMD EPYC).", "Together these used 8.3 vCPU-minutes."]}}